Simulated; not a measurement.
{"formula": "ScAs", "space_group": "Fm-3m", "property": "Seebeck coefficient against doping and temperature", "of": {"carriers": "holes"}, "method": {"name": "Boltzmann equation at a constant relaxation time, on HSE06's bands with spin–orbit coupling, as our own script fitted them to its levels and r²SCAN's", "program": "The DFT code and BoltzTraP2 26.3.1", "known_error": "In our tests on five undoped semimetals at 300 K, it had the wrong sign in two, and missed the measured coefficients by 8 to 79 μV/K, while it gave another, Fe₂VAl, a false gap of about 1 eV. In later tests with the DFT code on ScAs and WSi₂, whose bands overlap by over 1 eV, it had the right signs, and missed their small coefficients by up to 7 μV/K. Our only test on a doped crystal whose bands overlap by over 0.1 eV in r²SCAN was Cu₃SbSe₄, which is really a semiconductor, and there it missed measured coefficients by up to 370 μV/K."}, "notes": ["Each mass is that of one parabolic band with as many holes and the same conductivity or Seebeck coefficient. Those are of the holes alone, and count the undoped crystal's own among them.", "While one sign of carrier conducts, the coefficient depends on how the relaxation time changes with energy, and not on its length. The second set of values has scattering in proportion to the density of states, which in doped crystals missed measurements by more, nearly always falling short, and sometimes had the wrong sign. Among undoped semimetals it had the measured sign in CoSi, NbP, NbAs, TaAs and ScAs, but on r²SCAN's bands not in Fe₂VAl.", "Doping only moves the Fermi level in the static crystal's bands, which is crude at 10²¹ per cm³. Phonon drag and polarons are left out, and whether the crystal can be so doped or so heated isn't calculated."], "caution": "Some of these results are doubtful; see the notes after them.", "structure": {"cell": {"a": 5.475}, "sites": [["Sc", "4a", 0, 0, 0], ["As", "4b", 0.5, 0.5, 0.5]], "relaxed_in": "r²SCAN", "starting_structure": "a measured one from the Crystallography Open Database"}, "values": {"net_doping_per_cm3": [1e+18, 1e+19, 1e+20, 1e+21], "seebeck_coefficient_microvolt_per_K": {"300 K": [-5, -5, -5, 0], "600 K": [-10, -10, -9, 2], "900 K": [-15, -15, -13, 5]}, "seebeck_coefficient_with_scattering_by_density_of_states_microvolt_per_K": {"300 K": [-2, -2, -2, 0], "600 K": [-3, -3, -3, 1], "900 K": [-4, -4, -4, 1]}, "conductivity_over_relaxation_time_1e18_per_ohm_m_s": {"300 K": [120, 120, 120, 110], "600 K": [130, 130, 120, 120], "900 K": [130, 130, 130, 120]}, "undoped_seebeck_coefficient_microvolt_per_K": {"300 K": -5, "600 K": -10, "900 K": -15}, "undoped_seebeck_coefficient_with_scattering_by_density_of_states_microvolt_per_K": {"300 K": -2, "600 K": -3, "900 K": -4}, "undoped_conductivity_over_relaxation_time_1e18_per_ohm_m_s": {"300 K": 120, "600 K": 130, "900 K": 130}, "undoped_carriers_of_each_sign_per_cm3": {"300 K": 5.2e+20, "600 K": 5.4e+20, "900 K": 5.6e+20}, "fermi_level_below_the_valence_band_top_eV": {"300 K": [0.82, 0.82, 0.85, 1.08], "600 K": [0.82, 0.83, 0.85, 1.08], "900 K": [0.83, 0.83, 0.85, 1.08]}, "conductivity_mass_in_electron_masses": {"300 K": [0.25, 0.25, 0.25, 0.31], "600 K": [0.25, 0.25, 0.26, 0.31], "900 K": [0.26, 0.26, 0.26, 0.32]}, "seebeck_mass_in_electron_masses": {"300 K": [0.37, 0.37, 0.38, 0.4], "600 K": [0.37, 0.37, 0.38, 0.41], "900 K": [0.37, 0.37, 0.38, 0.43]}, "highest_power_factor_over_relaxation_time_1e10_W_per_m_K2_s": {"300 K": 0.0021, "600 K": 0.067, "900 K": 0.34}, "doping_at_that_power_factor_per_cm3": {"300 K": 1e+21, "600 K": 1e+21, "900 K": 1e+21}, "seebeck_coefficient_at_that_power_factor_microvolt_per_K": {"300 K": 0, "600 K": 2, "900 K": 5}, "overlap_of_these_bands_eV": 1.21}, "ground_state": {"method": "r²SCAN", "program": "dft", "energy_above_hull_meV_per_atom": 0, "magnetic_order": "none"}, "notes_on_the_results": {"notes": ["The bands are r²SCAN's, corrected by a fit to HSE06's own levels at 64 k-points. Near the edges the fit misses a point that is left out of it by about 1 meV, on average.", "The bands have an overlap of 1.21 eV, against an overlap of 1.28 eV in r²SCAN with spin–orbit coupling. A narrow gap or an overlap can change much with the method, and these results with it.", "Within 0.3 eV of their top, the valence bands have maxima at Γ (one valley, shared by 2 bands).", "BoltzTraP2 interpolated the bands from 620 k-points that symmetry leaves distinct, and misses further points in and around the overlap by about 1 meV.", "If the real crystal has a gap, even HSE06 may leave it too narrow or closed, since the structure was relaxed without one, which can move the bonds that set it.", "The undoped crystal's own electrons and holes change the coefficient by 10 μV/K or more up to 10²¹ per cm³ at 300 K, up to 10²¹ at 600 K and up to 10²¹ at 900 K, and the second set's often at heavier doping and lower temperature too. Those values, of which some even have their sign reversed, hang on the overlap, and on giving electrons and holes the same relaxation time.", "The undoped values hang on the overlap, and the coefficient above all on the assumption that electrons and holes have the same relaxation time.", "The highest power factor is sought among the dopings of 10¹⁷ to 10²¹ per cm³ that give the coefficient the carriers' own sign, and leave the Fermi level within 0.5 eV of the overlap. At 300, 600 and 900 K it is still rising at one of those limits. At 300, 600 and 900 K its coefficient is under 100 μV/K in size, so the carriers' own conduction of heat would leave a poor thermoelectric."]}, "run_times": {"this_property": ["r²SCAN+SOC single point with band energies, 8 runs (2 atoms, 11×11×11 k-mesh): from 8 s (bands at 45 k-points) to 29 s (bands at 244 k-points) on 4 vCPUs (Intel Xeon), summing to 2.0 min.", "Gaussian-process model of a hybrid's correction to the bands, 3 runs: 2 s each on 4 vCPUs (AMD EPYC), summing to 6 s.", "HSE06+SOC single point with band energies, 2 runs (2 atoms, 6×6×6 k-mesh, light settings): 2.4 min (bands at 20 k-points) and 2.8 min (bands at 28 k-points) on 16 vCPUs (Intel Xeon).", "BoltzTraP2, band interpolation and Boltzmann transport (2 atoms, 8 bands, 620 irreducible k-points): 61 s on 4 vCPUs (AMD EPYC).", "BoltzTraP2, band interpolation and search for valleys (2 atoms, 8 bands, 620 irreducible k-points): 54 s on 4 vCPUs (AMD EPYC).", "Together these used 98 vCPU-minutes."]}}